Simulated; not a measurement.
{"material": "BaZr₀.₇₅Hf₀.₂₅O₃/Sr₀.₅Pb₀.₅HfO₃ on BaZr₀.₇₅Hf₀.₂₅O₃(001)", "family": "junctions of perovskite oxides", "design": {"substrate": "BaZr0.75Hf0.25O3", "face": "001", "first": "BaZr0.75Hf0.25O3", "second": "Sr0.5Pb0.5HfO3"}, "junction": "BaZr₀.₇₅Hf₀.₂₅O₃/Sr₀.₅Pb₀.₅HfO₃ on BaZr₀.₇₅Hf₀.₂₅O₃(001)", "structure": "perovskite", "substrate": "BaZr₀.₇₅Hf₀.₂₅O₃", "face": "(001)", "method": {"program": "dft", "version": "0.2.0 for most permittivities and relaxations of superlattices", "settings": "PAW at 520 eV. Each layer is relaxed in r²SCAN as a strained bulk crystal. Its band edges are those of a dielectric-dependent hybrid, which is PBE0 with its share of exact exchange set once to the inverse of the layer's electronic permittivity in r²SCAN. r²SCAN adds the shifts from a finer k-mesh and from spin–orbit coupling. The potentials at the atoms of an r²SCAN superlattice line up the two layers, whose middles are held while the interfaces relax, and the barriers are the mean of its two interfaces'."}, "check_against_measurements": {"summary": "The barrier for holes was compared with five measured junctions (Schafranek et al., 2011; Treske et al., 2015; Baniecki et al., 2017; Kim et al., 2019; Hoffmann et al., 2026), which are too few for a verdict. Two of the five are photoemission values that their authors think 0.3 and 0.4 eV too small, and two more junctions were left out since laboratories disagree. Its mean error was 0.58 eV in a value, more than the measured values' mean size of 0.34 eV, and 0.43 eV in a change between two junctions, which beats predicting no change (0.73 eV) only through one of the five. Two barriers calculated as 1.1 eV were measured as 0.16 and 0.30 eV, and one calculated as −0.54 eV as 0.15 eV. HSE06, which hadn't been chosen beforehand, did better on the same five, with 0.37 eV in a value and 0.16 eV in a change. The barrier for electrons did worse than predicting no change, with a mean error of 1.2 eV on six junctions, whose values were derived from valence offsets and gaps, or from tunnelling fits that their authors call underestimates (Kim et al., 2017 and 2019; Cho et al., 2021). Alloys and the gaps are unchecked.", "properties": {"barrier for holes": {"bar": "missed, with too few cases, an error in a change of 0.43 eV, against a bar of 0.35 and 0.73 for predicting no change, and an error in a value of 0.58 eV, against a bar of 0.17", "least_change_taken_as_resolved": "0.75 eV"}}, "failed": {"barrier for electrons": "an error in a change of 0.83 eV, against a bar of 0.13 and 0.27 for predicting no change"}}, "warnings": "An alloy is one small ordered cell, the interfaces are undoped, and the atoms don't vibrate. Whether a layer could be grown, or would relax its strain, separate or take another structure, is untested. Each bulk layer keeps a centre of inversion, so a ferroelectric is calculated unpolarised. The superlattice's free planes can polarise. In five junctions with a titanate, barring their moves in the plane changed the r²SCAN line-up by up to 0.05 eV. Relaxed in the DFT code's r²SCAN, eleven alloys' lattice constants lay from 0.1% below to 0.8% above the interpolated ones, so an alloy's strains can be out by that much. Two B cations in equal amounts are in rock-salt order, whose gap may be far from a random alloy's. The layers share an AO plane at one interface and a BO₂ plane at the other, and the barriers are the mean of the two. Those planes leave no charge even where the cations' valences differ, so any electron gas is left out.", "definitions": "The barrier for electrons is the second layer's conduction edge less the first's, and that for holes is the first's valence edge less the second's. Of the four methods, the last is the result, and the only one that the check against measurements speaks of. The substrate only sets the lattice in the plane. Strain is positive under tension, against a lattice that in an alloy is interpolated linearly between calculated ones.", "barriers_from_the_first_layer_into_the_second_eV": {"r²SCAN": {"electrons": 0.616, "holes": -0.513}, "HSE06": {"electrons": 0.568, "holes": -0.779}, "dielectric-dependent hybrid": {"electrons": 0.517, "holes": -0.861}, "that hybrid with spin–orbit coupling": {"electrons": 0.073, "holes": -0.86}}, "calculated_alignment": "between straddling and staggered, as one barrier is under 0.1 eV", "layers": [{"material": "BaZr₀.₇₅Hf₀.₂₅O₃", "is_an_ordered_model_of_an_alloy": true, "strains_along_the_cell_vectors_in_the_plane_percent": [0.0, 0.0], "principal_strains_in_the_plane_percent": [-0.0, -0.0], "strain_along_the_growth_percent": 0.0, "mean_bonds_A": {"Zr–O": 2.102, "Hf–O": 2.09}, "mean_B_O_B_angles_degrees": {"in the plane": 179.9, "across the plane": 180.0}, "electronic_permittivity_r2scan": 4.45, "share_of_exact_exchange": 0.225, "orbitals_of_the_edges_r2scan": {"valence": {"O 2p": 1.0}, "conduction": {"Zr 4d": 0.892, "Hf 5d": 0.107}}, "gap_eV": {"r²SCAN": 3.808, "HSE06": 4.774, "dielectric-dependent hybrid": 5.296, "that hybrid with spin–orbit coupling": 5.263}, "structure_before_relaxing_A": {"symbols": ["O", "O", "O", "O", "O", "O", "O", "O", "O", "O", "O", "O", "Zr", "Zr", "Zr", "Hf", "Ba", "Ba", "Ba", "Ba"], "cell": [[5.937, 0.0, 0.0], [0.0, 5.937, 0.0], [0.0, 0.0, 8.396]], "positions": [[1.335825, 1.632675, -0.209905], [4.304325, 1.335825, 0.209905], [1.632675, 4.601175, -0.209905], [4.601175, 4.304325, 0.209905], [0.296843, 0.0, 2.099], [2.671657, 2.9685, 2.099], [1.335825, 1.632675, 4.407905], [4.304325, 1.335825, 3.988095], [1.632675, 4.601175, 4.407905], [4.601175, 4.304325, 3.988095], [-0.296843, 0.0, 6.297], [3.265343, 2.9685, 6.297], [0.0, 0.0, 0.0], [2.9685, 2.9685, 0.0], [0.0, 0.0, 4.198], [2.9685, 2.9685, 4.198], [2.9685, 0.0, 2.099], [0.0, 2.9685, 2.099], [2.9685, 0.0, 6.297], [0.0, 2.9685, 6.297]]}, "structure_after_relaxing_A": {"symbols": ["O", "O", "O", "O", "O", "O", "O", "O", "O", "O", "O", "O", "Zr", "Zr", "Zr", "Hf", "Ba", "Ba", "Ba", "Ba"], "cell": [[5.937, 0.0, 0.0], [0.0, 5.937, 0.0], [2e-06, 9e-06, 8.39617]], "positions": [[1.486114, 1.482919, 8.396995], [4.454041, 1.486109, 0.000347], [1.482961, 4.4509, 8.395823], [4.450888, 4.454089, -0.000825], [-0.000226, -0.000893, 2.100908], [2.968723, 2.969337, 2.108717], [1.489222, 1.490859, 4.197294], [4.446129, 1.48927, 4.197718], [1.490873, 4.447739, 4.198452], [4.44778, 4.44615, 4.198876], [5.937228, 0.000901, 6.295263], [2.968279, 2.967671, 6.287454], [-0.0, -0.0, -0.0], [2.9685, 2.9685, -0.0], [1e-06, 4e-06, 4.198085], [2.968501, 2.968504, 4.198085], [2.968516, 9e-06, 2.102624], [-2e-06, 2.968543, 2.102656], [2.968486, -0.0, 6.293546], [4e-06, 2.968466, 6.293514]]}}, {"material": "Sr₀.₅Pb₀.₅HfO₃", "is_an_ordered_model_of_an_alloy": true, "strains_along_the_cell_vectors_in_the_plane_percent": [2.42, 2.42], "principal_strains_in_the_plane_percent": [2.42, 2.42], "strain_along_the_growth_percent": -1.64, "mean_bonds_A": {"Hf–O": 2.104}, "mean_B_O_B_angles_degrees": {"in the plane": 161.9, "across the plane": 156.0}, "electronic_permittivity_r2scan": 4.83, "share_of_exact_exchange": 0.207, "orbitals_of_the_edges_r2scan": {"valence": {"O 2p": 0.783, "Pb 6s": 0.2, "Pb 6p": 0.013}, "conduction": {"O 2s": 0.067, "O 2p": 0.106, "Hf 6s": 0.009, "Hf 5d": 0.124, "Pb 6p": 0.69}}, "gap_eV": {"r²SCAN": 3.911, "HSE06": 4.563, "dielectric-dependent hybrid": 4.952, "that hybrid with spin–orbit coupling": 4.476}, "structure_before_relaxing_A": {"symbols": ["O", "O", "O", "O", "O", "O", "O", "O", "O", "O", "O", "O", "Hf", "Hf", "Hf", "Hf", "Sr", "Pb", "Sr", "Pb"], "cell": [[5.937, 0.0, 0.0], [0.0, 5.937, 0.0], [0.0, 0.0, 8.081457]], "positions": [[1.335825, 1.632675, -0.202041], [4.304325, 1.335825, 0.202041], [1.632675, 4.601175, -0.202041], [4.601175, 4.304325, 0.202041], [0.296843, 0.0, 2.020364], [2.671657, 2.9685, 2.020364], [1.335825, 1.632675, 4.24277], [4.304325, 1.335825, 3.838687], [1.632675, 4.601175, 4.24277], [4.601175, 4.304325, 3.838687], [-0.296843, 0.0, 6.061093], [3.265343, 2.9685, 6.061093], [0.0, 0.0, 0.0], [2.9685, 2.9685, 0.0], [0.0, 0.0, 4.040728], [2.9685, 2.9685, 4.040728], [2.9685, 0.0, 2.020364], [0.0, 2.9685, 2.020364], [2.9685, 0.0, 6.061093], [0.0, 2.9685, 6.061093]]}, "structure_after_relaxing_A": {"symbols": ["O", "O", "O", "O", "O", "O", "O", "O", "O", "O", "O", "O", "Hf", "Hf", "Hf", "Hf", "Sr", "Pb", "Sr", "Pb"], "cell": [[5.937, 0.0, 0.0], [0.0, 5.937, 0.0], [0.0, 0.0, 8.063801]], "positions": [[1.465675, 1.503572, 7.733917], [4.393572, 1.425898, 0.327192], [1.543428, 4.511102, 7.73661], [4.471325, 4.433428, 0.329884], [0.452348, 0.006773, 2.01595], [2.564961, 3.003549, 2.01595], [1.465675, 1.503572, 4.361784], [4.393572, 1.425898, 3.704709], [1.543428, 4.511102, 4.359092], [4.471325, 4.433428, 3.702017], [5.484652, -0.006773, 6.047851], [3.372039, 2.933451, 6.047851], [-0.0, 0.0, 0.0], [2.9685, 2.9685, 0.0], [-0.0, 0.0, 4.031901], [2.9685, 2.9685, 4.031901], [2.990012, -0.047802, 2.01595], [-0.165515, 2.953053, 2.01595], [2.946988, 0.047802, 6.047851], [0.165515, 2.983947, 6.047851]]}}], "superlattice": {"thicknesses_A": {"BaZr₀.₇₅Hf₀.₂₅O₃": 23.1, "Sr₀.₅Pb₀.₅HfO₃": 26.2}, "atoms_held": [1, 3, 6, 8, 11, 14, 17, 20, 23, 26, 29, 31, 34, 36, 39, 42, 45, 48, 51, 53, 56, 59, 63, 66, 70, 73, 76, 79, 82, 85, 89, 92, 95, 98, 102, 105, 108, 111, 115, 118], "structure_before_relaxing_A": {"symbols": ["O", "O", "O", "O", "O", "O", "O", "O", "O", "O", "O", "O", "O", "O", "O", "O", "O", "O", "O", "O", "O", "O", "O", "O", "O", "O", "O", "O", "O", "O", "O", "O", "O", "Zr", "Zr", "Zr", "Zr", "Zr", "Zr", "Zr", "Zr", "Hf", "Hf", "Hf", "Ba", "Ba", "Ba", "Ba", "Ba", "Ba", "Ba", "Ba", "Ba", "Ba", "Ba", "O", "O", "O", "O", "O", "O", "O", "O", "O", "O", "O", "O", "O", "O", "O", "O", "O", "O", "O", "O", "O", "O", "O", "O", "O", "O", "O", "O", "O", "O", "O", "O", "O", "O", "O", "O", "O", "O", "O", "Hf", "Hf", "Hf", "Hf", "Hf", "Hf", "Hf", "Hf", "Hf", "Hf", "Hf", "Hf", "Hf", "Sr", "Sr", "Sr", "Pb", "Pb", "Pb", "Sr", "Sr", "Sr", "Sr", "Pb", "Pb", "Pb"], "cell": [[5.937, 0.0, 0.0], [0.0, 5.937, 0.0], [6e-06, 2.5e-05, 49.296821]], "positions": [[1.486112, 1.48291, 0.000825], [1.486114, 1.482919, 8.396995], [1.486116, 1.482928, 16.793165], [4.454043, 1.486118, 8.396517], [4.454045, 1.486127, 16.792687], [1.482965, 4.450916, 49.296474], [1.482961, 4.4509, 8.395823], [1.482963, 4.450909, 16.791993], [4.45089, 4.454098, 8.395345], [4.450892, 4.454107, 16.791515], [5.936774, 5.936107, 2.100908], [5.936776, 5.936116, 10.497078], [5.936778, 5.936125, 18.893248], [2.968723, 2.969337, 2.108717], [2.968725, 2.969346, 10.504887], [2.968727, 2.969355, 18.901057], [1.489222, 1.490859, 4.197294], [1.489224, 1.490868, 12.593464], [1.489226, 1.490877, 20.989634], [4.446129, 1.48927, 4.197718], [4.446131, 1.489279, 12.593888], [4.446133, 1.489288, 20.990058], [1.490873, 4.447739, 4.198452], [1.490875, 4.447748, 12.594622], [1.490877, 4.447757, 20.990792], [4.44778, 4.44615, 4.198876], [4.447782, 4.446159, 12.595046], [4.447784, 4.446168, 20.991216], [0.000228, 0.000901, 6.295263], [0.00023, 0.00091, 14.691433], [2.968279, 2.967671, 6.287454], [2.968281, 2.96768, 14.683624], [2.968283, 2.967689, 23.079794], [0.0, 0.0, -0.0], [2e-06, 9e-06, 8.39617], [4e-06, 1.8e-05, 16.79234], [2.968502, 2.968509, 8.39617], [2.968504, 2.968518, 16.79234], [1e-06, 4e-06, 4.198085], [3e-06, 1.3e-05, 12.594255], [5e-06, 2.2e-05, 20.990425], [2.968501, 2.968504, 4.198085], [2.968503, 2.968513, 12.594255], [2.968505, 2.968522, 20.990425], [2.968516, 9e-06, 2.102624], [2.968518, 1.8e-05, 10.498794], [2.96852, 2.7e-05, 18.894964], [5.936998, 2.968543, 2.102656], [5.937, 2.968552, 10.498826], [2e-06, 2.968561, 18.894996], [2.968486, 5.937, 6.293546], [2.968488, 9e-06, 14.689716], [4e-06, 2.968466, 6.293514], [6e-06, 2.968475, 14.689684], [8e-06, 2.968484, 23.085854], [1.465681, 1.503597, 24.775534], [1.465681, 1.503597, 32.839335], [1.465681, 1.503597, 40.903136], [4.393578, 1.425923, 25.43261], [4.393578, 1.425923, 33.496411], [4.393578, 1.425923, 41.560212], [4.393572, 1.425898, 0.327192], [1.543434, 4.511127, 24.778227], [1.543434, 4.511127, 32.842028], [1.543434, 4.511127, 40.905829], [4.47133, 4.433453, 25.435302], [4.47133, 4.433453, 33.499103], [4.471331, 4.433453, 41.562904], [4.471325, 4.433428, 0.329884], [0.452354, 0.006798, 27.121368], [0.452354, 0.006798, 35.185169], [0.452354, 0.006798, 43.24897], [2.564966, 3.003574, 27.121368], [2.564966, 3.003574, 35.185169], [2.564966, 3.003574, 43.24897], [1.465681, 1.503597, 29.467202], [1.465681, 1.503597, 37.531003], [1.465681, 1.503597, 45.594804], [4.393578, 1.425923, 28.810127], [4.393578, 1.425923, 36.873928], [4.393577, 1.425923, 44.937729], [1.543434, 4.511127, 29.46451], [1.543434, 4.511127, 37.528311], [1.543434, 4.511127, 45.592112], [4.471331, 4.433453, 28.807435], [4.471331, 4.433453, 36.871236], [4.471331, 4.433453, 44.935037], [5.484658, 5.930252, 23.089468], [5.484658, 5.930252, 31.153269], [5.484658, 5.930252, 39.21707], [5.484658, 5.930252, 47.280871], [3.372044, 2.933476, 31.153269], [3.372044, 2.933476, 39.21707], [3.372044, 2.933476, 47.280871], [6e-06, 2.5e-05, 25.105418], [6e-06, 2.5e-05, 33.169219], [6e-06, 2.5e-05, 41.23302], [2.968506, 2.968525, 25.105418], [2.968506, 2.968525, 33.169219], [2.968505, 2.968525, 41.23302], [2.9685, 2.9685, -0.0], [6e-06, 2.5e-05, 29.137319], [6e-06, 2.5e-05, 37.20112], [6e-06, 2.5e-05, 45.264921], [2.968506, 2.968525, 29.137319], [2.968506, 2.968525, 37.20112], [2.968506, 2.968525, 45.264921], [2.990017, 5.889223, 27.121368], [2.990017, 5.889223, 35.185169], [2.990017, 5.889223, 43.24897], [5.771491, 2.953078, 27.121368], [5.771491, 2.953078, 35.185169], [5.771491, 2.953078, 43.24897], [2.946994, 0.047827, 23.089468], [2.946993, 0.047827, 31.153269], [2.946994, 0.047827, 39.21707], [2.946993, 0.047827, 47.280871], [0.165521, 2.983972, 31.153269], [0.165521, 2.983972, 39.21707], [0.165521, 2.983972, 47.280871]]}, "structure_after_relaxing_A": {"symbols": ["O", "O", "O", "O", "O", "O", "O", "O", "O", "O", "O", "O", "O", "O", "O", "O", "O", "O", "O", "O", "O", "O", "O", "O", "O", "O", "O", "O", "O", "O", "O", "O", "O", "Zr", "Zr", "Zr", "Zr", "Zr", "Zr", "Zr", "Zr", "Hf", "Hf", "Hf", "Ba", "Ba", "Ba", "Ba", "Ba", "Ba", "Ba", "Ba", "Ba", "Ba", "Ba", "O", "O", "O", "O", "O", "O", "O", "O", "O", "O", "O", "O", "O", "O", "O", "O", "O", "O", "O", "O", "O", "O", "O", "O", "O", "O", "O", "O", "O", "O", "O", "O", "O", "O", "O", "O", "O", "O", "O", "Hf", "Hf", "Hf", "Hf", "Hf", "Hf", "Hf", "Hf", "Hf", "Hf", "Hf", "Hf", "Hf", "Sr", "Sr", "Sr", "Pb", "Pb", "Pb", "Sr", "Sr", "Sr", "Sr", "Pb", "Pb", "Pb"], "cell": [[5.937, 0.0, 0.0], [0.0, 5.937, 0.0], [6e-06, 2.5e-05, 49.296821]], "positions": [[1.594264, 1.373317, -0.133756], [1.486114, 1.482919, 8.396995], [1.482351, 1.48686, 16.745262], [4.454043, 1.486118, 8.396517], [4.453619, 1.485393, 16.835424], [1.441841, 4.378619, 49.116234], [1.482961, 4.4509, 8.395823], [1.485616, 4.453869, 16.742775], [4.45089, 4.454098, 8.395345], [4.454713, 4.451109, 16.835893], [6.105001, 5.918708, 2.10809], [5.936776, 5.936116, 10.497078], [6.062378, 5.934691, 18.89205], [2.805549, 2.970297, 2.115448], [2.968725, 2.969346, 10.504887], [2.841286, 2.966887, 18.896825], [1.479218, 1.500698, 4.278492], [1.489224, 1.490868, 12.593464], [1.530887, 1.457924, 21.139288], [4.439657, 1.483741, 4.133111], [4.446131, 1.489279, 12.593888], [4.472851, 1.503896, 20.843521], [1.498066, 4.457933, 4.278673], [1.490875, 4.447748, 12.594622], [1.513465, 4.46193, 21.131094], [4.456789, 4.439233, 4.142255], [4.447782, 4.446159, 12.595046], [4.450371, 4.454592, 20.853894], [-0.045428, 0.001374, 6.297877], [0.00023, 0.00091, 14.691433], [3.013667, 2.966917, 6.289519], [2.968281, 2.96768, 14.683624], [3.219108, 2.931321, 23.037173], [-0.012488, 0.046875, 0.032824], [2e-06, 9e-06, 8.39617], [0.011538, 0.000206, 16.791301], [2.968502, 2.968509, 8.39617], [2.958134, 2.968689, 16.791502], [0.012351, 0.004859, 4.208092], [3e-06, 1.3e-05, 12.594255], [-0.003131, 0.003535, 20.98578], [2.956942, 2.969692, 4.198713], [2.968503, 2.968513, 12.594255], [2.989272, 2.972335, 20.985516], [2.974469, -0.001023, 2.127307], [2.968518, 1.8e-05, 10.498794], [2.974546, 0.001019, 18.894004], [5.935584, 2.996588, 2.12253], [5.937, 2.968552, 10.498826], [5.935998, 2.969782, 18.874333], [2.973015, 5.937481, 6.299777], [2.968488, 9e-06, 14.689716], [-0.004641, 2.971184, 6.298908], [6e-06, 2.968475, 14.689684], [0.012862, 2.995619, 23.031284], [1.482428, 1.482515, 24.867244], [1.465681, 1.503597, 32.839335], [1.460388, 1.477405, 40.924815], [4.36443, 1.358333, 25.289194], [4.393578, 1.425923, 33.496411], [4.344001, 1.368841, 41.519592], [4.477276, 1.495521, 0.200973], [1.60579, 4.54017, 24.808642], [1.543434, 4.511127, 32.842028], [1.510032, 4.469068, 40.89386], [4.550089, 4.357633, 25.326661], [4.47133, 4.433453, 33.499103], [4.463835, 4.421269, 41.551949], [4.407274, 4.479236, 0.231937], [0.398385, -0.214513, 27.123886], [0.452354, 0.006798, 35.185169], [0.423249, -0.199912, 43.247663], [2.607951, 3.063615, 27.108817], [2.564966, 3.003574, 35.185169], [2.583766, 3.007437, 43.252023], [1.465754, 1.467313, 29.393259], [1.465681, 1.503597, 37.531003], [1.582427, 1.36057, 45.517829], [4.322763, 1.34122, 28.863653], [4.393578, 1.425923, 36.873928], [4.410704, 1.402427, 45.03245], [1.513949, 4.467439, 29.470945], [1.543434, 4.511127, 37.528311], [1.472949, 4.40727, 45.581696], [4.483905, 4.390233, 28.812032], [4.471331, 4.433453, 36.871236], [4.454622, 4.426145, 44.954372], [5.620436, 5.91671, 23.054973], [5.493386, 5.787717, 31.148006], [5.484658, 5.930252, 39.21707], [5.562098, 5.721808, 47.271671], [3.349778, 2.940231, 31.148771], [3.372044, 2.933476, 39.21707], [3.305491, 3.032877, 47.293717], [0.029417, 0.035459, 25.083111], [6e-06, 2.5e-05, 33.169219], [-0.019465, 0.044528, 41.211025], [2.957861, 2.955022, 25.091261], [2.968506, 2.968525, 33.169219], [2.97996, 2.961915, 41.235678], [3.000832, 2.958773, 0.020367], [-0.020427, 0.071522, 29.143458], [6e-06, 2.5e-05, 37.20112], [0.016781, 0.081131, 45.25852], [2.980808, 2.952366, 29.132002], [2.968506, 2.968525, 37.20112], [2.965553, 2.937088, 45.269209], [2.982755, 5.874467, 27.062477], [2.990017, 5.889223, 35.185169], [2.989634, 5.91914, 43.27219], [5.876423, 3.262258, 27.124261], [5.771491, 2.953078, 35.185169], [5.85804, 3.273652, 43.266198], [2.981552, 0.03962, 23.025584], [2.938988, 0.069613, 31.129741], [2.946994, 0.047827, 39.21707], [2.969101, -0.037412, 47.313451], [0.155559, 3.188957, 31.140151], [0.165521, 2.983972, 39.21707], [0.053769, 3.294323, 47.297003]]}}, "run_times": ["r²SCAN relaxation of a strained layer in the DFT code, 4 runs (20 atoms): 45 to 55 s each on 16 vCPUs (AMD EPYC).", "r²SCAN bands and permittivity of a strained layer in the DFT code, 2 runs (20 atoms): 142 to 202 s each on 16 vCPUs (AMD EPYC, Intel Xeon).", "r²SCAN, HSE06, dielectric-dependent hybrid and spin–orbit levels of a strained layer in the DFT code, 2 runs (20 atoms): 202 to 282 s each on 16 vCPUs (AMD EPYC).", "r²SCAN relaxation of the superlattice (120 atoms): 356 s on 16 vCPUs (AMD EPYC)."]}